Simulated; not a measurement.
{"series": "on amorphous SiO₂ with 4.1 OH per nm²: first BL₃ binds at O–H and loses L as HL; and in this step the grafted group loses L as HL to another O–H", "what_changes": "the ligand L", "about": "These values are gathered from the members' own records, and the series may have further members that aren't given here. A pair of members is compared in the methods that have both. The methods disagree on it if two put it in opposite orders, each by more than any stated margin, and it's otherwise too close to tell if one is within that margin. Signs are counted likewise. A percentage is null where the mean size is within the margin. Agreement between methods doesn't show that they're right.", "quantities": [{"quantity": "the barrier from the lowest earlier minimum on the surface to the saddle, in eV", "methods_and_checks": ["Plane-wave PAW DFT on slabs in VASP 6.6.1, with no zero-point terms. A learned potential proposed the structures, r²SCAN+rVV10 converged them, and any other method is a single point on those. This sort of step missed our check against measurements. Against 4 measured apparent activation energies, of silanes with silica's OH and of water with Al–CH₃, with zero-point terms added, r²SCAN+rVV10 was off by 0.27 eV on average (31% of their mean size), and too low in 2. On the same structures the error was 0.26 eV (30%) in HSE06-D3(BJ), 0.28 eV (33%) in rev-vdW-DF2, 0.48 eV (56%) in RPBE. Of 5 differences over 0.3 eV between those cases, r²SCAN+rVV10 had the right sign in 3, and was off by 0.45 eV (55%) on average. One reference was measured in supercritical CO₂, and one is our slope through two measured rates. No barrier of a metal precursor, or on a nitride, was checked. As a rough test of energies, one molecule's ligand exchanges in r²SCAN+rVV10 released this share of a whole cycle's measured heat, which includes the film's condensation: 72% for Al₂O₃. These checks, and any counts of repeated searches, are from calculations in our DFT code, another code. On our DFT code's structures for 81 cases, VASP's barriers and energies differed from that code's by a mean 0.016 eV in r²SCAN+rVV10 (1.4% of their mean size), by 0.009 eV or less in HSE06-D3(BJ) and RPBE (under 1%), and by 0.031 eV in rev-vdW-DF2 (3%). In the 38 quickest of 64 cases that were repeated whole, r²SCAN+rVV10's values differed by a median 0.013 eV (1%). But three of those searches ended with another path or site, and had values up to fourfold, or 1.5 eV, apart. RPBE has no dispersion term, so can put a state that dispersion binds, as it does a large adsorbed molecule, far too high. The methods' agreement is therefore also counted without it. A value “on a cluster” is a hybrid's on the slab, corrected to the named method on a cluster that is cut from it, and so isn't independent of that hybrid's."], "members": [{"member": "Br", "note": "Its first exchange was kept to paired silanols, and so may be at another site than that exchange's own record has. It lies at whichever site of one amorphous patch its own search chose, so a difference from another member can be that of their sites.", "r²SCAN+rVV10": 0.4, "CCSD(T) on a cluster": 0.57, "HSE06-D3(BJ)": 0.48, "rev-vdW-DF2": 0.37, "RPBE": 0.5, "ωB97M-V on a cluster": 0.55}, {"member": "Et", "note": "Its first exchange was kept to paired silanols, and so may be at another site than that exchange's own record has. It lies at whichever site of one amorphous patch its own search chose, so a difference from another member can be that of their sites.", "r²SCAN+rVV10": 1.45, "CCSD(T) on a cluster": 1.71, "HSE06-D3(BJ)": 1.58, "rev-vdW-DF2": 1.43, "RPBE": 1.61, "ωB97M-V on a cluster": 1.68}, {"member": "F", "note": "Its first exchange was kept to paired silanols, and so may be at another site than that exchange's own record has. It lies at whichever site of one amorphous patch its own search chose, so a difference from another member can be that of their sites.", "r²SCAN+rVV10": 0.98, "CCSD(T) on a cluster": 1.16, "HSE06-D3(BJ)": 1.1, "rev-vdW-DF2": 0.96, "RPBE": 1.17, "ωB97M-V on a cluster": 1.09}, {"member": "H", "note": "Its first exchange was kept to paired silanols, and so may be at another site than that exchange's own record has. It lies at whichever site of one amorphous patch its own search chose, so a difference from another member can be that of their sites.", "r²SCAN+rVV10": 1.03, "CCSD(T) on a cluster": 1.23, "HSE06-D3(BJ)": 1.05, "rev-vdW-DF2": 0.97, "RPBE": 0.84, "ωB97M-V on a cluster": 1.17}, {"member": "Me", "note": "Its first exchange was kept to paired silanols, and so may be at another site than that exchange's own record has. It lies at whichever site of one amorphous patch its own search chose, so a difference from another member can be that of their sites.", "r²SCAN+rVV10": 1.54, "CCSD(T) on a cluster": 1.77, "HSE06-D3(BJ)": 1.65, "rev-vdW-DF2": 1.5, "RPBE": 1.67, "ωB97M-V on a cluster": 1.75}, {"member": "NMe₂", "note": "Its first exchange was kept to paired silanols, and so may be at another site than that exchange's own record has. It lies at whichever site of one amorphous patch its own search chose, so a difference from another member can be that of their sites.", "r²SCAN+rVV10": 0.57, "CCSD(T) on a cluster": 0.64, "HSE06-D3(BJ)": 0.68, "rev-vdW-DF2": 0.56, "RPBE": 0.73, "ωB97M-V on a cluster": 0.61}, {"member": "OEt", "note": "Its first exchange was kept to paired silanols, and so may be at another site than that exchange's own record has. It lies at whichever site of one amorphous patch its own search chose, so a difference from another member can be that of their sites.", "r²SCAN+rVV10": 0.94, "CCSD(T) on a cluster": 1.1, "HSE06-D3(BJ)": 1.04, "rev-vdW-DF2": 0.91, "RPBE": 0.96, "ωB97M-V on a cluster": 1.1}, {"member": "OMe", "note": "Its first exchange was kept to paired silanols, and so may be at another site than that exchange's own record has. It lies at whichever site of one amorphous patch its own search chose, so a difference from another member can be that of their sites.", "r²SCAN+rVV10": 0.85, "CCSD(T) on a cluster": 0.98, "HSE06-D3(BJ)": 0.92, "rev-vdW-DF2": 0.81, "RPBE": 0.9, "ωB97M-V on a cluster": 0.98}, {"member": "OiPr", "note": "Its first exchange was kept to paired silanols, and so may be at another site than that exchange's own record has. It lies at whichever site of one amorphous patch its own search chose, so a difference from another member can be that of their sites.", "r²SCAN+rVV10": 0.91, "CCSD(T) on a cluster": 1.07, "HSE06-D3(BJ)": 1.03, "rev-vdW-DF2": 0.87, "RPBE": 1.01, "ωB97M-V on a cluster": 1.09}], "agreement": {"margin": 0.03, "all methods but CCSD(T) on a cluster and RPBE and ωB97M-V on a cluster": {"on_each_member's_sign": {"agree": 9, "disagree": 0}, "on_each_pair's_order": {"agree": 32, "disagree": 1, "too_close_to_tell": 3}}, "all methods": {"on_each_member's_sign": {"agree": 9, "disagree": 0}, "on_each_pair's_order": {"agree": 29, "disagree": 5, "too_close_to_tell": 2}}, "HSE06-D3(BJ) against r²SCAN+rVV10": {"on_each_member's_sign": {"agree": 9, "disagree": 0}, "on_each_pair's_order": {"agree": 32, "disagree": 1, "too_close_to_tell": 3}, "mean_difference": 0.0956, "mean_absolute_difference_as_percent_of_the_mean_size": 9.9, "mean_absolute_difference_in_changes_between_members_as_percent_of_their_mean_size": 8.9}, "rev-vdW-DF2 against r²SCAN+rVV10": {"on_each_member's_sign": {"agree": 9, "disagree": 0}, "on_each_pair's_order": {"agree": 34, "disagree": 0, "too_close_to_tell": 2}, "mean_difference": -0.0322, "mean_absolute_difference_as_percent_of_the_mean_size": 3.3, "mean_absolute_difference_in_changes_between_members_as_percent_of_their_mean_size": 4.1}, "CCSD(T) on a cluster against r²SCAN+rVV10": {"on_each_member's_sign": {"agree": 9, "disagree": 0}, "on_each_pair's_order": {"agree": 35, "disagree": 0, "too_close_to_tell": 1}, "mean_difference": 0.173, "mean_absolute_difference_as_percent_of_the_mean_size": 18.0, "mean_absolute_difference_in_changes_between_members_as_percent_of_their_mean_size": 15.2}, "RPBE against r²SCAN+rVV10": {"on_each_member's_sign": {"agree": 9, "disagree": 0}, "on_each_pair's_order": {"agree": 31, "disagree": 4, "too_close_to_tell": 1}, "mean_difference": 0.08, "mean_absolute_difference_as_percent_of_the_mean_size": 12.7, "mean_absolute_difference_in_changes_between_members_as_percent_of_their_mean_size": 28.7}, "ωB97M-V on a cluster against r²SCAN+rVV10": {"on_each_member's_sign": {"agree": 9, "disagree": 0}, "on_each_pair's_order": {"agree": 33, "disagree": 0, "too_close_to_tell": 3}, "mean_difference": 0.15, "mean_absolute_difference_as_percent_of_the_mean_size": 15.6, "mean_absolute_difference_in_changes_between_members_as_percent_of_their_mean_size": 15.5}}}, {"quantity": "the largest rise on the whole way from the reactants to the products, any desorption included, in eV", "methods_and_checks": ["Plane-wave PAW DFT on slabs in VASP 6.6.1, with no zero-point terms. A learned potential proposed the structures, r²SCAN+rVV10 converged them, and any other method is a single point on those. This sort of step missed our check against measurements. Against 4 measured apparent activation energies, of silanes with silica's OH and of water with Al–CH₃, with zero-point terms added, r²SCAN+rVV10 was off by 0.27 eV on average (31% of their mean size), and too low in 2. On the same structures the error was 0.26 eV (30%) in HSE06-D3(BJ), 0.28 eV (33%) in rev-vdW-DF2, 0.48 eV (56%) in RPBE. Of 5 differences over 0.3 eV between those cases, r²SCAN+rVV10 had the right sign in 3, and was off by 0.45 eV (55%) on average. One reference was measured in supercritical CO₂, and one is our slope through two measured rates. No barrier of a metal precursor, or on a nitride, was checked. As a rough test of energies, one molecule's ligand exchanges in r²SCAN+rVV10 released this share of a whole cycle's measured heat, which includes the film's condensation: 72% for Al₂O₃. These checks, and any counts of repeated searches, are from calculations in our DFT code, another code. On our DFT code's structures for 81 cases, VASP's barriers and energies differed from that code's by a mean 0.016 eV in r²SCAN+rVV10 (1.4% of their mean size), by 0.009 eV or less in HSE06-D3(BJ) and RPBE (under 1%), and by 0.031 eV in rev-vdW-DF2 (3%). In the 38 quickest of 64 cases that were repeated whole, r²SCAN+rVV10's values differed by a median 0.013 eV (1%). But three of those searches ended with another path or site, and had values up to fourfold, or 1.5 eV, apart. RPBE has no dispersion term, so can put a state that dispersion binds, as it does a large adsorbed molecule, far too high. The methods' agreement is therefore also counted without it. A value “on a cluster” is a hybrid's on the slab, corrected to the named method on a cluster that is cut from it, and so isn't independent of that hybrid's."], "members": [{"member": "Br", "note": "Its first exchange was kept to paired silanols, and so may be at another site than that exchange's own record has. It lies at whichever site of one amorphous patch its own search chose, so a difference from another member can be that of their sites.", "r²SCAN+rVV10": 0.4, "CCSD(T) on a cluster": 0.57, "HSE06-D3(BJ)": 0.48, "rev-vdW-DF2": 0.37, "RPBE": 0.5, "ωB97M-V on a cluster": 0.55}, {"member": "Et", "note": "Its first exchange was kept to paired silanols, and so may be at another site than that exchange's own record has. It lies at whichever site of one amorphous patch its own search chose, so a difference from another member can be that of their sites.", "r²SCAN+rVV10": 1.45, "CCSD(T) on a cluster": 1.71, "HSE06-D3(BJ)": 1.58, "rev-vdW-DF2": 1.43, "RPBE": 1.61, "ωB97M-V on a cluster": 1.68}, {"member": "F", "note": "Its first exchange was kept to paired silanols, and so may be at another site than that exchange's own record has. It lies at whichever site of one amorphous patch its own search chose, so a difference from another member can be that of their sites.", "r²SCAN+rVV10": 0.98, "CCSD(T) on a cluster": 1.16, "HSE06-D3(BJ)": 1.1, "rev-vdW-DF2": 0.96, "RPBE": 1.17, "ωB97M-V on a cluster": 1.09}, {"member": "H", "note": "Its first exchange was kept to paired silanols, and so may be at another site than that exchange's own record has. It lies at whichever site of one amorphous patch its own search chose, so a difference from another member can be that of their sites.", "r²SCAN+rVV10": 1.03, "CCSD(T) on a cluster": 1.23, "HSE06-D3(BJ)": 1.05, "rev-vdW-DF2": 0.97, "RPBE": 0.84, "ωB97M-V on a cluster": 1.17}, {"member": "Me", "note": "Its first exchange was kept to paired silanols, and so may be at another site than that exchange's own record has. It lies at whichever site of one amorphous patch its own search chose, so a difference from another member can be that of their sites.", "r²SCAN+rVV10": 1.54, "CCSD(T) on a cluster": 1.77, "HSE06-D3(BJ)": 1.65, "rev-vdW-DF2": 1.5, "RPBE": 1.67, "ωB97M-V on a cluster": 1.75}, {"member": "NMe₂", "note": "Its first exchange was kept to paired silanols, and so may be at another site than that exchange's own record has. It lies at whichever site of one amorphous patch its own search chose, so a difference from another member can be that of their sites.", "r²SCAN+rVV10": 0.57, "CCSD(T) on a cluster": 0.64, "HSE06-D3(BJ)": 0.68, "rev-vdW-DF2": 0.56, "RPBE": 0.73, "ωB97M-V on a cluster": 0.61}, {"member": "OEt", "note": "Its first exchange was kept to paired silanols, and so may be at another site than that exchange's own record has. It lies at whichever site of one amorphous patch its own search chose, so a difference from another member can be that of their sites.", "r²SCAN+rVV10": 1.04, "CCSD(T) on a cluster": 1.1, "HSE06-D3(BJ)": 1.04, "rev-vdW-DF2": 1.03, "RPBE": 0.96, "ωB97M-V on a cluster": 1.1}, {"member": "OMe", "note": "Its first exchange was kept to paired silanols, and so may be at another site than that exchange's own record has. It lies at whichever site of one amorphous patch its own search chose, so a difference from another member can be that of their sites.", "r²SCAN+rVV10": 0.91, "CCSD(T) on a cluster": 0.98, "HSE06-D3(BJ)": 0.92, "rev-vdW-DF2": 0.88, "RPBE": 0.9, "ωB97M-V on a cluster": 0.98}, {"member": "OiPr", "note": "Its first exchange was kept to paired silanols, and so may be at another site than that exchange's own record has. It lies at whichever site of one amorphous patch its own search chose, so a difference from another member can be that of their sites.", "r²SCAN+rVV10": 1.09, "CCSD(T) on a cluster": 1.07, "HSE06-D3(BJ)": 1.07, "rev-vdW-DF2": 1.03, "RPBE": 1.01, "ωB97M-V on a cluster": 1.09}], "agreement": {"margin": 0.03, "all methods but CCSD(T) on a cluster and RPBE and ωB97M-V on a cluster": {"on_each_member's_sign": {"agree": 9, "disagree": 0}, "on_each_pair's_order": {"agree": 30, "disagree": 2, "too_close_to_tell": 4}}, "all methods": {"on_each_member's_sign": {"agree": 9, "disagree": 0}, "on_each_pair's_order": {"agree": 29, "disagree": 6, "too_close_to_tell": 1}}, "HSE06-D3(BJ) against r²SCAN+rVV10": {"on_each_member's_sign": {"agree": 9, "disagree": 0}, "on_each_pair's_order": {"agree": 30, "disagree": 2, "too_close_to_tell": 4}, "mean_difference": 0.0622, "mean_absolute_difference_as_percent_of_the_mean_size": 6.7, "mean_absolute_difference_in_changes_between_members_as_percent_of_their_mean_size": 16.4}, "rev-vdW-DF2 against r²SCAN+rVV10": {"on_each_member's_sign": {"agree": 9, "disagree": 0}, "on_each_pair's_order": {"agree": 33, "disagree": 0, "too_close_to_tell": 3}, "mean_difference": -0.0311, "mean_absolute_difference_as_percent_of_the_mean_size": 3.1, "mean_absolute_difference_in_changes_between_members_as_percent_of_their_mean_size": 5.2}, "CCSD(T) on a cluster against r²SCAN+rVV10": {"on_each_member's_sign": {"agree": 9, "disagree": 0}, "on_each_pair's_order": {"agree": 31, "disagree": 3, "too_close_to_tell": 2}, "mean_difference": 0.136, "mean_absolute_difference_as_percent_of_the_mean_size": 14.0, "mean_absolute_difference_in_changes_between_members_as_percent_of_their_mean_size": 26.2}, "RPBE against r²SCAN+rVV10": {"on_each_member's_sign": {"agree": 9, "disagree": 0}, "on_each_pair's_order": {"agree": 31, "disagree": 4, "too_close_to_tell": 1}, "mean_difference": 0.0422, "mean_absolute_difference_as_percent_of_the_mean_size": 12.2, "mean_absolute_difference_in_changes_between_members_as_percent_of_their_mean_size": 37.5}, "ωB97M-V on a cluster against r²SCAN+rVV10": {"on_each_member's_sign": {"agree": 9, "disagree": 0}, "on_each_pair's_order": {"agree": 31, "disagree": 1, "too_close_to_tell": 4}, "mean_difference": 0.112, "mean_absolute_difference_as_percent_of_the_mean_size": 11.2, "mean_absolute_difference_in_changes_between_members_as_percent_of_their_mean_size": 22.0}}}, {"quantity": "the reaction energy, in eV", "methods_and_checks": ["Plane-wave PAW DFT on slabs in VASP 6.6.1, with no zero-point terms. A learned potential proposed the structures, r²SCAN+rVV10 converged them, and any other method is a single point on those. This sort of step missed our check against measurements. Against 4 measured apparent activation energies, of silanes with silica's OH and of water with Al–CH₃, with zero-point terms added, r²SCAN+rVV10 was off by 0.27 eV on average (31% of their mean size), and too low in 2. On the same structures the error was 0.26 eV (30%) in HSE06-D3(BJ), 0.28 eV (33%) in rev-vdW-DF2, 0.48 eV (56%) in RPBE. Of 5 differences over 0.3 eV between those cases, r²SCAN+rVV10 had the right sign in 3, and was off by 0.45 eV (55%) on average. One reference was measured in supercritical CO₂, and one is our slope through two measured rates. No barrier of a metal precursor, or on a nitride, was checked. As a rough test of energies, one molecule's ligand exchanges in r²SCAN+rVV10 released this share of a whole cycle's measured heat, which includes the film's condensation: 72% for Al₂O₃. These checks, and any counts of repeated searches, are from calculations in our DFT code, another code. On our DFT code's structures for 81 cases, VASP's barriers and energies differed from that code's by a mean 0.016 eV in r²SCAN+rVV10 (1.4% of their mean size), by 0.009 eV or less in HSE06-D3(BJ) and RPBE (under 1%), and by 0.031 eV in rev-vdW-DF2 (3%). In the 38 quickest of 64 cases that were repeated whole, r²SCAN+rVV10's values differed by a median 0.013 eV (1%). But three of those searches ended with another path or site, and had values up to fourfold, or 1.5 eV, apart. RPBE has no dispersion term, so can put a state that dispersion binds, as it does a large adsorbed molecule, far too high. The methods' agreement is therefore also counted without it. A value “on a cluster” is a hybrid's on the slab, corrected to the named method on a cluster that is cut from it, and so isn't independent of that hybrid's."], "members": [{"member": "Br", "note": "Its first exchange was kept to paired silanols, and so may be at another site than that exchange's own record has. It lies at whichever site of one amorphous patch its own search chose, so a difference from another member can be that of their sites.", "r²SCAN+rVV10": 0.01, "CCSD(T) on a cluster": -0.06, "HSE06-D3(BJ)": 0.06, "rev-vdW-DF2": -0.01, "RPBE": -0.28, "ωB97M-V on a cluster": -0.03}, {"member": "Et", "note": "Its first exchange was kept to paired silanols, and so may be at another site than that exchange's own record has. It lies at whichever site of one amorphous patch its own search chose, so a difference from another member can be that of their sites.", "r²SCAN+rVV10": -0.88, "CCSD(T) on a cluster": -0.89, "HSE06-D3(BJ)": -0.83, "rev-vdW-DF2": -0.85, "RPBE": -1.29, "ωB97M-V on a cluster": -0.86}, {"member": "F", "note": "Its first exchange was kept to paired silanols, and so may be at another site than that exchange's own record has. It lies at whichever site of one amorphous patch its own search chose, so a difference from another member can be that of their sites.", "r²SCAN+rVV10": 0.68, "HSE06-D3(BJ)": 0.55, "rev-vdW-DF2": 0.55, "RPBE": 0.02}, {"member": "H", "note": "Its first exchange was kept to paired silanols, and so may be at another site than that exchange's own record has. It lies at whichever site of one amorphous patch its own search chose, so a difference from another member can be that of their sites.", "r²SCAN+rVV10": -0.89, "CCSD(T) on a cluster": -0.9, "HSE06-D3(BJ)": -0.82, "rev-vdW-DF2": -0.94, "RPBE": -1.23, "ωB97M-V on a cluster": -0.88}, {"member": "Me", "note": "Its first exchange was kept to paired silanols, and so may be at another site than that exchange's own record has. It lies at whichever site of one amorphous patch its own search chose, so a difference from another member can be that of their sites.", "r²SCAN+rVV10": -0.86, "CCSD(T) on a cluster": -0.9, "HSE06-D3(BJ)": -0.81, "rev-vdW-DF2": -0.85, "RPBE": -1.09, "ωB97M-V on a cluster": -0.86}, {"member": "NMe₂", "note": "Its first exchange was kept to paired silanols, and so may be at another site than that exchange's own record has. It lies at whichever site of one amorphous patch its own search chose, so a difference from another member can be that of their sites.", "r²SCAN+rVV10": 0.18, "HSE06-D3(BJ)": 0.19, "rev-vdW-DF2": 0.23, "RPBE": -0.77}, {"member": "OEt", "note": "Its first exchange was kept to paired silanols, and so may be at another site than that exchange's own record has. It lies at whichever site of one amorphous patch its own search chose, so a difference from another member can be that of their sites.", "r²SCAN+rVV10": 1.04, "CCSD(T) on a cluster": 0.99, "HSE06-D3(BJ)": 1.01, "rev-vdW-DF2": 1.03, "RPBE": 0.25, "ωB97M-V on a cluster": 1.0}, {"member": "OMe", "note": "Its first exchange was kept to paired silanols, and so may be at another site than that exchange's own record has. It lies at whichever site of one amorphous patch its own search chose, so a difference from another member can be that of their sites.", "r²SCAN+rVV10": 0.91, "CCSD(T) on a cluster": 0.82, "HSE06-D3(BJ)": 0.85, "rev-vdW-DF2": 0.88, "RPBE": 0.23, "ωB97M-V on a cluster": 0.83}, {"member": "OiPr", "note": "In RPBE another of its products lies lower. Its first exchange was kept to paired silanols, and so may be at another site than that exchange's own record has. It lies at whichever site of one amorphous patch its own search chose, so a difference from another member can be that of their sites.", "r²SCAN+rVV10": 1.03, "HSE06-D3(BJ)": 1.08, "rev-vdW-DF2": 1.01, "RPBE": 0.38}], "agreement": {"margin": 0.03, "all methods but CCSD(T) on a cluster and RPBE and ωB97M-V on a cluster": {"on_each_member's_sign": {"agree": 8, "disagree": 0, "too_close_to_tell": 1}, "on_each_pair's_order": {"agree": 32, "disagree": 0, "too_close_to_tell": 4}}, "all methods": {"on_each_member's_sign": {"agree": 6, "disagree": 2, "too_close_to_tell": 1}, "on_each_pair's_order": {"agree": 30, "disagree": 2, "too_close_to_tell": 4}}, "HSE06-D3(BJ) against r²SCAN+rVV10": {"on_each_member's_sign": {"agree": 8, "disagree": 0, "too_close_to_tell": 1}, "on_each_pair's_order": {"agree": 32, "disagree": 0, "too_close_to_tell": 4}, "mean_difference": 0.00667, "mean_absolute_difference_as_percent_of_the_mean_size": 7.7, "mean_absolute_difference_in_changes_between_members_as_percent_of_their_mean_size": 7.5}, "rev-vdW-DF2 against r²SCAN+rVV10": {"on_each_member's_sign": {"agree": 8, "disagree": 0, "too_close_to_tell": 1}, "on_each_pair's_order": {"agree": 32, "disagree": 0, "too_close_to_tell": 4}, "mean_difference": -0.0189, "mean_absolute_difference_as_percent_of_the_mean_size": 5.4, "mean_absolute_difference_in_changes_between_members_as_percent_of_their_mean_size": 5.9}, "RPBE against r²SCAN+rVV10": {"on_each_member's_sign": {"agree": 6, "disagree": 1, "too_close_to_tell": 2}, "on_each_pair's_order": {"agree": 30, "disagree": 1, "too_close_to_tell": 5}, "mean_difference": -0.556, "mean_absolute_difference_as_percent_of_the_mean_size": 77.2, "mean_absolute_difference_in_changes_between_members_as_percent_of_their_mean_size": 30.1}, "CCSD(T) on a cluster against r²SCAN+rVV10": {"on_each_member's_sign": {"agree": 5, "disagree": 0, "too_close_to_tell": 1}, "on_each_pair's_order": {"agree": 12, "disagree": 0, "too_close_to_tell": 3}, "mean_difference": -0.045, "mean_absolute_difference_as_percent_of_the_mean_size": 5.9, "mean_absolute_difference_in_changes_between_members_as_percent_of_their_mean_size": 3.7}, "ωB97M-V on a cluster against r²SCAN+rVV10": {"on_each_member's_sign": {"agree": 5, "disagree": 0, "too_close_to_tell": 1}, "on_each_pair's_order": {"agree": 12, "disagree": 0, "too_close_to_tell": 3}, "mean_difference": -0.0217, "mean_absolute_difference_as_percent_of_the_mean_size": 4.1, "mean_absolute_difference_in_changes_between_members_as_percent_of_their_mean_size": 4.3}}}]}